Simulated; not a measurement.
{"formula": "SrIn2As2", "space_group": "P6_3/mmc", "property": "the elastic constants, and the bulk, shear and Young's moduli", "method": {"name": "small strains, starting from the crystal as relaxed in AM05", "program": "VASP 6.6.1", "run_in": "AM05", "as_run": ["VASP strained the relaxed crystal, in AM05."], "in_general": "The cell is strained slightly along each independent direction, its atoms are relaxed, and the elastic constants are read from the stresses, in the ground state's own method and magnetic order. The moduli are Hill's means for a dense polycrystal at 0 K. They say how a perfect crystal gives at first, and nothing of when it yields or breaks. Our DFT code, VASP or ABINIT gives the forces and stresses, and our own scripts fit the constants to them. Outside our DFT code they also relax the atoms, and they correct VASP's stress for its cutoff."}, "notes": ["VASP strained the relaxed crystal, in AM05."], "values": {"bulk_modulus_in_GPa": 46, "shear_modulus_in_GPa": 30, "Young's_modulus_in_GPa": 75}, "structure": {"cell": {"a": 4.239, "c": 18.012}, "sites": [["Sr", "2a", 0, 0, 0], ["In", "4f", "1/3", "2/3", 0.1727], ["As", "4f", "1/3", "2/3", 0.6084]], "relaxed_in": "AM05", "starting_structure": "a calculated one from the Materials Project"}, "notes_on_the_results": {"notes": ["Elastic constants in GPa (atoms relaxed under strains of about 1%, x along a and y in the plane of a and b): C₁₁ = 88.4, C₁₂ = 24.3, C₁₃ = 26.6, C₃₃ = 86.4, C₄₄ = 28.9.", "A polycrystal, by Hill's mean: bulk modulus 46.5 GPa, shear modulus 30.3 GPa, Young's modulus 74.8 GPa, Poisson's ratio 0.23."]}, "run_times": {"this_calculation": ["The learned potential PET-OMat, finite-difference Hessian to precondition DFT's relaxation, 5 runs (10 atoms): 8 to 16 s each on 4 vCPUs, summing to 70 s.", "VASP, AM05 relaxation in a fixed cell for the elastic constants, 5 runs (10 atoms, 784 k-points): from 7.8 min (2 steps) to 35 min (3 steps) on 16 vCPUs (AMD EPYC), summing to 1.7 h.", "VASP, AM05 single point for the elastic constants (10 atoms, 784 k-points): 3.5 min on 16 vCPUs (AMD EPYC).", "Together these used 28 vCPU-hours."]}}